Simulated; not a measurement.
{"formula": "Zr5Ni2Ir", "space_group": "I4/mcm", "property": "optical response and colour of a metal", "method": {"name": "r²SCAN", "program": "dft", "known_error": "In our tests on 21 metals, its reflectance near 633 nm missed the measured one by 4 percentage points in the median, but by 19 to 28 in copper, TiN and AuAl₂, and in an earlier test by 38 in VN."}, "notes": ["The spectrum is that of independent particles, without local fields or spin–orbit coupling. The free electrons' damping isn't calculated, but taken as 0.1 eV. The transitions between bands are smeared by 0.1 eV, and their lifetimes, which would smooth peaks and dips, are left out.", "A reflectance is a flat surface's at normal incidence, and the colour is that of its mirror reflection in daylight. They and ε are means over polarisations. The film is free-standing and has that mean ε, and the sunlight is AM1.5G. The sphere is far smaller than the wavelength, and a value for a range is a mean over photon energy.", "The lowest plasmon is taken as the first energy at which ε₁ rises through zero with an ε₂ under 2, or under 5 if that zero is sharp. The strongest peak of energy loss can lie far higher. Over 8 eV ε₁ often grazes zero, so the plasmon can be many eV wide, and another zero could have counted. Its energy hasn't been tested against measurement."], "structure": {"cell": {"a": 6.542, "c": 13.947}, "sites": [["Zr", "4c", 0, 0, 0], ["Zr", "16l", 0.1707, 0.6707, 0.1496], ["Ni", "8h", 0.372, 0.872, 0], ["Ir", "4a", 0, 0, 0.25]], "relaxed_in": "r²SCAN", "starting_structure": "a calculated one from the Alexandria database"}, "values": {"unscreened_plasma_energy_of_free_electrons_eV": 2.11, "least_unscreened_plasma_energy_over_polarisations_eV": 1.83, "polarisation_of_plasmon_and_onset": "across c", "lowest_plasmon_eV": 16.69, "interband_onset_eV": null, "reflectance_percent": {"450 nm": 52, "550 nm": 55, "633 nm": 58, "650 nm": 58}, "permittivity_at_633_nm": {"ε1": -2.4, "ε2": 23}, "interband_ε2": {"0.5 eV": 93, "0.75 eV": 68, "1 eV": 57, "1.25 eV": 42, "1.5 eV": 31, "2 eV": 22, "3 eV": 17, "5 eV": 10}, "plasmonic_quality_−ε1/ε2_at_633_nm": 0.1, "colour_CIELAB": {"L*": 79, "a*": 2, "b*": 3, "C*": 3}, "sunlight_absorbed_by_an_opaque_piece_percent": 39, "daylight_through_a_10_nm_film_percent": 22, "width_of_hyperbolic_range_eV": 0.0, "absorption_of_a_small_sphere_in_water_um2_per_um3": {"400 to 700 nm": 13, "700 to 1350 nm": 4.1}, "mean_interband_ε2_from_800_to_2500_nm": 56}, "ground_state": {"method": "r²SCAN", "program": "dft", "energy_above_hull_meV_per_atom": 33, "magnetic_order": "none"}, "notes_on_the_results": {"notes": ["The free electrons' plasma energy is 2.11 eV (2.2 across c and 1.8 along c). The plasmon is given for light polarised across c, where the crystal conducts best. That polarisation's ε₁ first rises through zero at 0.38 eV, but with an ε₂ of 124 that is too damped to count as a plasmon. The lowest zero that is sharp, or has little loss, is the plasmon at 16.69 eV.", "For light polarised across c, the ε₂ of the transitions between bands is already over 1 at 0.3 eV, the lowest energy that is looked at, so no onset is given. A clear window, in which it stays under 1 just above the plasmon, is looked for only where the plasmon lies under 5 eV.", "At 633 nm, depending on the polarisation, it reflects 59% across c and 54% along c, a contrast of 5 points.", "The absorption of a small sphere of it in water has no strong, clear peak between 0.5 and 5 eV, but rises to 52 μm² per μm³ by 5 eV. The sphere's plasmon needs ε₁ near −3.5 and a small ε₂.", "From 2.21 eV to 3.71 eV, ε₁ is negative for one polarisation and positive for another, and that is the widest of several such stretches. But to count as hyperbolic it has to be larger in size than ε₂ in both, and no such range is 0.05 eV wide. Within that stretch it comes nearest at 2.93 eV, where ε is −3.7 + 18i across c and 4.1 + 19i along c."]}, "run_times": {"this_property": ["r²SCAN single point with independent-particle optics (16 atoms, 200 k-points, 100-point k-mesh for the optics, 281 bands, k·p interpolation between the k-points): 2.7 min on 4 vCPUs (Intel Xeon)."]}}